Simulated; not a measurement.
{"formula": "Co2Ge", "space_group": "P6_3/mmc", "property": "magnetic ordering temperature, exchange couplings and magnons", "method": {"name": "r²SCAN linear response, with a classical Monte Carlo", "program": "The DFT code and UppASD 6.0.2"}, "notes": ["The spins are turned slightly, with all the electrons free to relax, and the energy is mapped on E = −Σ J e·e over pairs of unit vectors, so a positive J favours parallel spins.", "The model leaves out anisotropy, which can hold a collinear order against a small gain.", "The Curie–Weiss temperature is much rougher than an ordering temperature, and can have the wrong sign where couplings compete.", "A coupling's neighbours are the number of such pairs that an atom of its first site has, on average.", "An element's sites are numbered as they come in the structure.", "The remaining notes are on the crystal's structure and ground state.", "A real form can lie above another if it is made at high pressure or temperature. DFT can also misrank two forms, as r²SCAN puts rutile above anatase, and hcp Co above bcc.", "r²SCAN puts the magnetic metals Cr, Fe and Co too low in energy beside many of their compounds, so one that has been made can seem unstable, most of all where that element is among its competing phases.", "A non-collinear magnetic order, of which none was calculated, may be lower.", "r²SCAN can give a metal moments that are too large, or that the real one lacks, and can choose the wrong order."], "caution": "The crystal's structure or ground state is in some doubt; see the notes after the results.", "values": {"neel_temperature_K": null, "mean_field_temperature_K": null, "curie_weiss_temperature_K": 492, "model_keeps_the_order": false, "magnon_bandwidth_meV": null, "mean_spins_with_what_they_induce_μB": {"Co1": 1.44, "Co2": 0.52}, "chief_couplings": [{"pair": "Co1–Co1", "distance_Å": 2.45, "neighbours": 2, "spins": "parallel", "J_meV": 116.1}, {"pair": "Co1–Co1", "distance_Å": 4.03, "neighbours": 4, "spins": "opposed", "J_meV": -4.2}, {"pair": "Co1–Co1", "distance_Å": 4.03, "neighbours": 2, "spins": "parallel", "J_meV": 0.4}, {"pair": "Co1–Co1", "distance_Å": 4.72, "neighbours": 4, "spins": "parallel", "J_meV": -7.2}, {"pair": "Co1–Co1", "distance_Å": 4.72, "neighbours": 8, "spins": "opposed", "J_meV": -4.4}, {"pair": "Co1–Co1", "distance_Å": 6.35, "neighbours": 4, "spins": "opposed", "J_meV": -6.3}, {"pair": "Co1–Co1", "distance_Å": 6.35, "neighbours": 8, "spins": "half opposed", "J_meV": -0.8}, {"pair": "Co1–Co2", "distance_Å": 2.63, "neighbours": 4, "spins": "opposed", "J_meV": 3.1}, {"pair": "Co1–Co2", "distance_Å": 2.63, "neighbours": 2, "spins": "parallel", "J_meV": 1.5}, {"pair": "Co2–Co2", "distance_Å": 3.38, "neighbours": 4, "spins": "opposed", "J_meV": -3.0}, {"pair": "Co2–Co2", "distance_Å": 3.38, "neighbours": 2, "spins": "parallel", "J_meV": 0.8}, {"pair": "Co2–Co2", "distance_Å": 4.03, "neighbours": 2, "spins": "parallel", "J_meV": 0.9}, {"pair": "Co2–Co2", "distance_Å": 4.03, "neighbours": 4, "spins": "opposed", "J_meV": -0.9}]}, "structure": {"cell": {"a": 4.034, "c": 4.901}, "sites": [["Co", "2a", 0, 0, 0], ["Co", "2c", "1/3", "2/3", 0.25], ["Ge", "2d", "1/3", "2/3", 0.75]], "relaxed_in": "r²SCAN", "starting_structure": "a calculated one from the Materials Project"}, "ground_state": {"method": "r²SCAN", "program": "dft", "energy_above_hull_meV_per_atom": 138, "magnetic_order": "antiferromagnetic"}, "notes_on_the_results": {"notes": ["In this calculation it is a metal.", "All of one atom's couplings add up to: Co1 +280, Co2 +27.2 meV. In such a sum each counts as positive where it favours this order. The model fades them out between 12 and 24 Å, and each sum is of the faded ones, though the chief couplings are given whole. Pairs that the crystal's symmetry relates have different couplings in this order, which no Heisenberg model on a rigid lattice would give. One cause may be that the order strains the cell, so that the pairs' lengths differ from those listed by up to 0.14 Å. The couplings are therefore averaged, and then add up to: Co1 +288, Co2 +26.6 meV. In the model, parallel spins lie 41 meV per spin above this order, with the structure held.", "Cooled in UppASD, the model ends in a spiral or canted state, 7.0 meV per spin below this order. That gain is 8.1% of the cooled state's energy. In that state the Co1–Co1 pairs at 4.72 Å that are parallel in this order have a mean cosine of −0.36, and the Co1–Co1 pairs at 8.53 Å that are opposed in this order have a mean cosine of +0.82. That is for the averaged couplings. With those that were calculated, a small turn lowers this order's energy markedly, so a canted state or another order may lie lower.", "In a classical Monte Carlo (UppASD) the cooled state orders at 749 K, against 1270 K in mean field. Since that state isn't the collinear order that was calculated, neither of its temperatures is given as a value. Couplings from small turns may not hold so far from the calculated order, so they suggest only that turning some spins would lower it. Pairs with the small moments of Co2 carry 28% of the couplings. Such moments change their size as they turn, which the model leaves out, so the temperatures are rough.", "The response is on a k-mesh of 648 points, with a smearing of 0.1 eV.", "A metal's distant couplings converge slowly. In our test on 142 metals of up to 16 atoms, by the force theorem, a k-mesh 1.5 times as fine, with the couplings faded out by 36 Å, changed the mean-field temperature by a median 1%. It changed those stiffnesses and magnon speeds that we would give as values by a median 3%, and one in ten by over 14%, and it reversed the order's stability against small turns in 9 of the metals.", "The remaining notes are on the crystal's structure and ground state.", "Another structure of this formula, one from the Materials Project in space group Pnma, lies 56 meV per atom below the crystal.", "In its magnetic order, a distortion strains the crystal by up to 1.3% and shifts atoms by up to 0.09 Å, which is averaged out in the structure that is given."]}, "run_times": {"this_property": ["r²SCAN single point (12 atoms, 120 k-points, spin-polarised, light settings): 22 s on 4 vCPUs (Intel Xeon).", "r²SCAN single point with exchange couplings (12 atoms, 648 k-points, spin-polarised): 70 min on 16 vCPUs (Intel Xeon).", "UppASD, classical Heisenberg Monte Carlo temperature scan with the model's ground state (8 spins and 13,316 couplings per cell, supercells of some thousands of spins): 13 min on 4 vCPUs (AMD EPYC).", "Together these used 20 vCPU-hours."]}}